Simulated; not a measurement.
{"formula": "LiYHfS4", "space_group": "Imma", "property": "refractive index and optical absorption", "method": {"name": "r²SCAN by independent particles, moved to HSE06's gap, without excitons, local fields, phonons or spin–orbit coupling", "program": "dft", "known_error": "In our tests on 54 crystals with direct gaps over 1.2 eV, it missed the refractive index measured below the gap by 3% on average, while Abbe numbers were about a quarter too high, and absorption near the edge was often only half the measured."}, "notes": ["The onsets share the error of HSE06's gap. In our tests on 150 semiconductors to which it gave 1 to 4 eV, HSE06 missed the measured gap by 0.3 eV on average, and was up to about 1 eV too narrow in ionic ones.", "The remaining notes are on the crystal's structure and ground state.", "The gap in r²SCAN is typically 20 to 30% too narrow, by our tests."], "values": {"refractive_index_at_long_wavelengths": 2.39, "electronic_permittivity": 5.72, "refractive_index_at_589_nm": 2.58, "refractive_index_at_589_nm_by_polarisation": {"along a": 2.67, "along b": 2.48, "along c": 2.58}, "birefringence_at_long_wavelengths": 0.106, "birefringence_at_589_nm": 0.185, "abbe_number": null, "onset_of_direct_absorption_at_1_per_μm_eV": 2.54, "onset_above_band_gap_eV": 0.29, "onset_of_direct_absorption_at_10_per_μm_eV": 3.32, "direct_absorption_at_589_nm_per_μm": 0, "efficiency_of_an_ideal_solar_cell_0.5_μm_thick_by_direct_absorption_percent": 11.4}, "structure": {"cell": {"a": 7.503, "b": 7.857, "c": 10.927}, "sites": [["Li", "4e", 0, 0.25, 0.6217], ["Y", "4a", 0, 0, 0], ["Hf", "4c", 0.25, 0.25, 0.25], ["S", "8h", 0, 0.0252, 0.2503], ["S", "8i", 0.2476, 0.25, 0.0177]], "relaxed_in": "r²SCAN", "starting_structure": "a calculated one from the Alexandria database"}, "ground_state": {"method": "r²SCAN", "program": "dft", "energy_above_hull_meV_per_atom": 0, "magnetic_order": "none"}, "notes_on_the_results": {"notes": ["Every transition is moved up by 0.55 eV, which makes the least direct gap 2.25 eV, as in HSE06. That is also its band gap.", "The transition across r²SCAN's least direct gap, at Γ, is weak: its Kane energy 2|p|²/m is 0.21 eV, as a mean over polarisations (0.64 along a, 0.00 along b and 0.00 along c). The first transition at that point whose mean Kane energy is 1 eV or more lies 0.99 eV higher.", "Some polarisation reaches 1 per μm at 2.39 eV, and at 2.80 eV all of them do, a spread of 0.41 eV. By axis, it is first reached at 2.39 eV along a, 2.80 eV along b and 2.80 eV along c.", "Up to 9 eV, the mean ε₂, smoothed by 0.1 eV, has peaks of 7.0 at 4.0 eV and 9.6 at 7.2 eV.", "The mean index rises by 0.1932 from 656 to 486 nm, for an Abbe number of 8.2, which doesn't count, since the crystal absorbs at or near those wavelengths.", "Sunlight (AM1.5G) offers 9.7 mA/cm² above the band gap of 2.25 eV, of which a film 500 nm thick on a mirror, with no reflection at its front, absorbs 6.4. With only the radiative loss of a perfect absorber with that gap, a film's efficiency would be 11.4%."]}, "run_times": {"this_property": ["HSE06 single point with band energies (14 atoms, 3×3×3 k-mesh, bands at 3 k-points): 16 s on 16 vCPUs (AMD EPYC).", "r²SCAN single point with independent-particle optics (14 atoms, 72 k-points, 36-point k-mesh for the optics, 144 bands, k·p interpolation between the k-points): 59 s on 4 vCPUs (AMD EPYC).", "r²SCAN single point with independent-particle optics (14 atoms, 72 k-points, 1 k-point for the optics, 44 empty bands): 13 s on 4 vCPUs (AMD EPYC).", "Together these used 9.1 vCPU-minutes."]}}